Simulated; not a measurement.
{"formula": "Li3CuO2", "space_group": "Ibam", "property": "spin–orbit splittings at the band edges", "method": {"name": "r²SCAN with spin–orbit coupling", "program": "dft", "known_error": "In our tests on 11 semiconductors with no atom heavier than tellurium, r²SCAN's split-off energies were typically 5% under the measured ones (in Carrier and Wei, arXiv:cond-mat/0403409), while its gaps are usually too narrow, and its spin splittings have had only one test against measurement (Sakano et al., arXiv:1205.3005)."}, "notes": ["The bands, and so the gap, were made self-consistent with spin–orbit coupling, with no atom moved.", "The crystal has an inversion, which with time reversal keeps every level twofold, so no band's spins are split.", "Coordinates of k are in the reciprocal axes of the conventional cell.", "The remaining notes are on the crystal's structure and ground state.", "r²SCAN binds monovalent Cu in oxides too weakly against divalent Cu and the metal, by about 0.1 eV for each Cu atom in our test against measurement. So it makes Cu₂O unstable against CuO and Cu, though the real one is stable.", "r²SCAN puts Cu's and Ag's filled d levels too high, so such a compound's gap is typically 0.8 to 1.5 eV too narrow, and can close."], "structure": {"cell": {"a": 4.685, "b": 9.33, "c": 5.008}, "sites": [["Li", "4a", 0, 0, 0.25], ["Li", "8g", 0, 0.2568, 0.25], ["Cu", "4d", 0.5, 0, 0], ["O", "8j", 0.2173, 0.1384, 0]], "relaxed_in": "r²SCAN", "starting_structure": "a calculated one from the Alexandria database"}, "values": {"r²SCAN_gap_without_the_coupling_eV": 2.17, "r²SCAN_gap_with_the_coupling_eV": 2.16, "valence_top_at": "zone-boundary point k = (0, 1, 0)", "conduction_bottom_at": "near k = (0, 0.15, 0)", "valence_spin_splitting_meV": 0, "valence_spin_splitting_coefficient_α_eV_Å": 0, "conduction_spin_splitting_meV": 0, "conduction_spin_splitting_coefficient_α_eV_Å": 0}, "ground_state": {"method": "r²SCAN", "program": "dft", "energy_above_hull_meV_per_atom": 22, "magnetic_order": "none"}, "notes_on_the_results": {"notes": ["Without the coupling, neither edge is a threefold level that lies clear of the other bands, so no split-off energy is given."]}, "run_times": {"this_property": ["r²SCAN+SOC single point with band energies (12 atoms, 75 k-points, with a search for the band edges over many further k-points): 8 s on 16 vCPUs (Intel Xeon)."]}}